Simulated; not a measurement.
{"formula": "MgAu3Al", "space_group": "Pmmm", "property": "electric field gradients and quadrupole couplings", "method": {"name": "r²SCAN", "program": "dft", "known_error": "These runs use's own PAW data, which differ from the ground state's."}, "notes": ["The gradients are for atoms at rest. Vzz is the tensor's principal value of largest size. A coupling is the size of eQVzz/h, for the isotope's tabulated quadrupole moment Q (Stone, IAEA, INDC(NDS)-0833, 2021). A site's number counts its element's sites in the structure's order.", "Spin–orbit coupling is left out, which can move the gradients at and beside Au. In our tests it moved some heavy elements' by next to nothing, and Bi's in Bi₂Se₃ by over half."], "caution": "Some of these results are doubtful; see the notes after them.", "values": {"sites": {"Mg": {"Vzz_1e21_V_per_m2": 1.81, "asymmetry": 0.16, "isotope": "25Mg", "quadrupole_coupling_size_MHz": 8.73, "highest_NQR_line_MHz": 2.61}, "Au1": {"Vzz_1e21_V_per_m2": -10.9, "asymmetry": 0.44, "Vzz_axis": "along b", "isotope": "197Au", "quadrupole_coupling_size_MHz": 144, "highest_NQR_line_MHz": 74.3}, "Au2": {"Vzz_1e21_V_per_m2": -19.9, "asymmetry": 0.29, "Vzz_axis": "along c (towards a neighbouring Au)", "isotope": "197Au", "quadrupole_coupling_size_MHz": 264, "highest_NQR_line_MHz": 134}, "Al": {"Vzz_1e21_V_per_m2": -0.7, "asymmetry": 0.44, "isotope": "27Al", "quadrupole_coupling_size_MHz": 2.46, "highest_NQR_line_MHz": 0.714}}}, "structure": {"cell": {"a": 3.148, "b": 4.16, "c": 6.909}, "sites": [["Mg", "1a", 0, 0, 0], ["Au", "1d", 0.5, 0, 0.5], ["Au", "2t", 0.5, 0.5, 0.1957], ["Al", "1g", 0, 0.5, 0.5]], "relaxed_in": "r²SCAN", "starting_structure": "a calculated one from the Alexandria database"}, "ground_state": {"method": "r²SCAN", "program": "dft", "energy_above_hull_meV_per_atom": 57, "magnetic_order": "none"}, "notes_on_the_results": {"notes": ["By Löwdin's projections in the DFT code, Au1's d orbitals hold 9.67 electrons, and dxy + dx²−y² − (dxz + dyz)/2 − dz² is +0.08, with z along the axis of Vzz; Au2's d orbitals hold 9.73 electrons, and dxy + dx²−y² − (dxz + dyz)/2 − dz² is +0.07, with z along the axis of Vzz. These counts move charge from anions to cations, so they compare only between sites with like neighbours, and to about 0.03 electron. A positive imbalance makes Vzz more positive, but uneven p orbitals, which aren't counted, often outweigh it.", "The gradient at Au1 and Au2 is less sure than the known error says. Those of linear gold(I) were 11 to 38% too small, and those of square-planar gold(III) up to 1.9 mm/s off, most of all where the measured one is near zero.", "At Mg and Al, a coarser mesh of k-points may change the gradient by up to a quarter, or by 0.04 × 10²¹ V/m² where it is small."]}, "run_times": {"this_property": ["r²SCAN single point with electric field gradients (5 atoms, 4,256 k-points): 97 s on 4 vCPUs (Intel Xeon).", "r²SCAN single point with electric field gradients on a coarser k-mesh as a check (5 atoms, 2,080 k-points): 16 s on 4 vCPUs (Intel Xeon).", "r²SCAN single point (5 atoms, 936 k-points): 15 s on 4 vCPUs (AMD EPYC).", "Together these used 8.5 vCPU-minutes."]}}